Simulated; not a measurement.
{"property": "the equilibrium shape of a monolayer island, and the repulsion between steps, from series of vicinal faces", "crystal": "TiN, in the rock salt structure", "terrace": "N-ended (111)", "series": ["Steps on N-ended TiN(111), by the step's direction"], "method": "Plane-wave PAW DFT in VASP 6.6.1, in r²SCAN+rVV10, PBEsol, RPBE and LDA, with the datasets N and Ti_pv (made for PBE), a cutoff of 500 eV and 0.3 eV of first-order Methfessel–Paxton smearing, from which the energies are extrapolated to none. In rVV10, b is 11.95. PBEsol relaxed the atoms, keeping their symmetry, until no force passed 0.010 eV/Å, with rough real-space projectors and 12 to 55 k-points in the whole zone. Each method's energy is a single point on that structure, stretched to the method's own bulk lattice, on 56 to 264 k-points in PBEsol and as dense a mesh in the others. Each slab's energy includes a small correction for the truncation of its Ewald sum. The runs have no spin. There is no spin–orbit, zero-point or thermal term. No reconstruction was tried, though some real faces and edges have one. The slabs are about 18 Å thick.", "definitions": "A step's energy is that of a vicinal face, which is a regular staircase of steps one layer high, less that of its terraces, from flat slabs, for each length of step. Where an edge can end in several ways the lowest of those compared counts, with the chemical potentials midway between the pure elements' limits. So that the steps are alike, the A step's ending with a further row of N added to its terraces or taken from them is left out, though it can lie lower. Elastic and dipolar forces between steps add a strength over the squared width to the lone step's energy. The fit takes that form. Its ± adds in quadrature its standard error, from few points, and its change when the terraces' energy comes from the two flat slabs of the nearest thicknesses in place of a line through all. It leaves out other errors that the points share. These terraces are narrow, and electronic interactions, which can have either sign, may outweigh that term, so a strength isn't resolved if it's within about three errors of zero, or if the energies change little more with the width than in the numerical checks. The ratios and the shape use each step's widest terraces, and not the fit. The shape is Wulff's construction for a large island one layer high at 0 K, from these directions alone. At real temperatures kinks round its corners.", "known_errors": "This method missed our check against eight ratios of step energies from measured island shapes, which are at finite temperature. r²SCAN+rVV10's median error was 14% (PBEsol 12%, LDA 10%, RPBE 21%), against our mark of 5%, and 15% for guessing that all steps are alike. It was within 7% on Cu(111), Cu(100), Al(111) and Pb(111), and 22% high on Pt(111). Those figures are for Al's first slabs, which were 18 Å thick. At 24 Å, with a denser k-mesh and wider smearing, r²SCAN+rVV10's ratio for Al(111) goes from 3% low to 7% low, which puts the wrong step lowest. In PBEsol tests, steps' energies on Cu(111), Cu(100), Ru(0001), Mo(110) and Ir(111) stayed within ±1.5% in slabs 16 to 24 Å thick. Al's were up to 17% higher at 18 Å than at 24 Å with a denser k-mesh and wider smearing. From 24 to 36 Å, four of Al's then stayed within ±3%. One on Ir(110) varied by ±9% from 18 to 30 Å, one on Pb(100) by ±10% from 18 to 24 Å, and one on Pb(111) by ±13% from 18 to 36 Å. On wide terraces of Cu and Ag, a k-mesh 1.7 times as dense each way moved them by 1 to 3%. So a ratio within about 5% of one isn't resolved.", "steps": {"the A step (close-packed, with a square microfacet)": {"vicinal_faces": ["(113)", "(112)", "(335)", "(223)"], "terraces'_widths_in_PBEsol_ang": [4.3, 6.9, 9.5, 12.0], "energies_meV_per_ang": {"r²SCAN+rVV10": [-133.7, -196.3, -221.3, -229.7], "PBEsol": [-218.2, -277.0, -302.0, -310.3], "RPBE": [-190.7, -242.5, -264.4, -271.8], "LDA": [-227.0, -288.0, -314.3, -322.7]}, "each_one's_largest_change_in_PBEsol_on_a_thinner_slab_or_a_coarser_k_mesh_meV_per_ang": [0.1, 1.5, 5.3, 0.7], "fitted_lone_step's_energy_meV_per_ang": {"r²SCAN+rVV10": "-242.6 ± 4.2", "PBEsol": "-322.2 ± 3.6", "RPBE": "-282.2 ± 2.9", "LDA": "-335.1 ± 3.8"}, "fitted_strength_of_repulsion_meV_ang": {"r²SCAN+rVV10": "2052 ± 93", "PBEsol": "1941 ± 100", "RPBE": "1766 ± 88", "LDA": "1991 ± 104"}}, "the B step (close-packed, with a triangular microfacet)": {"vicinal_faces": ["(331)", "(221)", "(553)", "(332)"], "terraces'_widths_in_PBEsol_ang": [6.0, 8.6, 11.2, 13.8], "energies_meV_per_ang": {"r²SCAN+rVV10": [-15.5, -70.0, -94.7, -105.5], "PBEsol": [-148.1, -201.7, -226.8, -237.6], "RPBE": [-110.6, -156.7, -178.1, -188.0], "LDA": [-161.5, -217.7, -244.0, -255.1]}, "each_one's_largest_change_in_PBEsol_on_a_thinner_slab_or_a_coarser_k_mesh_meV_per_ang": [3.4, 7.1, 2.6, 0.5], "fitted_lone_step's_energy_meV_per_ang": {"r²SCAN+rVV10": "-126.3 ± 4.3", "PBEsol": "-258.1 ± 3.1", "RPBE": "-205.4 ± 2.4", "LDA": "-276.7 ± 3.2"}, "fitted_strength_of_repulsion_meV_ang": {"r²SCAN+rVV10": "4076 ± 156", "PBEsol": "4010 ± 140", "RPBE": "3573 ± 122", "LDA": "4137 ± 144"}}, "the open step along [11-2]": {"vicinal_faces": ["(153)", "(375)", "(243)", "(7 11 9)"], "terraces'_widths_in_PBEsol_ang": [4.5, 7.4, 8.9, 13.4], "energies_meV_per_ang": {"r²SCAN+rVV10": [-96.8, -196.7, -214.1, -250.3], "PBEsol": [-222.0, -318.9, -336.9, -373.7], "RPBE": [-189.1, -277.7, -291.8, -323.8], "LDA": [-233.0, -333.0, -352.3, -390.7]}, "each_one's_largest_change_in_PBEsol_on_a_thinner_slab_or_a_coarser_k_mesh_meV_per_ang": [5.9, 4.3, 6.1, 9.8], "fitted_lone_step's_energy_meV_per_ang": {"r²SCAN+rVV10": "-261.0 ± 7.5", "PBEsol": "-383.3 ± 7.4", "RPBE": "-333.4 ± 5.8", "LDA": "-400.4 ± 7.9"}, "fitted_strength_of_repulsion_meV_ang": {"r²SCAN+rVV10": "3355 ± 241", "PBEsol": "3265 ± 255", "RPBE": "3010 ± 204", "LDA": "3345 ± 269"}}}, "lowest_step": {"r²SCAN+rVV10": "the open step along [11-2]", "PBEsol": "the open step along [11-2]", "RPBE": "the open step along [11-2]", "LDA": "the open step along [11-2]"}, "bulk_lattices_ang": {"r²SCAN+rVV10": {"a": 4.235}, "PBEsol": {"a": 4.211}, "RPBE": {"a": 4.28}, "LDA": {"a": 4.181}}, "doubts": ["Some of these results are doubtful; see the notes after them."], "notes_on_the_results": {"doubts": ["Of the (113) face: The energy is negative in r²SCAN+rVV10, PBEsol, RPBE and LDA, by which the unreconstructed terrace may be unstable against forming steps.", "Of the (112) face: The energy is negative in r²SCAN+rVV10, PBEsol, RPBE and LDA, by which the unreconstructed terrace may be unstable against forming steps.", "Of the (335) face: The single points leave forces of up to 0.36 eV/Å in RPBE, so relaxing further in that method would change the energy more than usual. The energy is negative in r²SCAN+rVV10, PBEsol, RPBE and LDA, by which the unreconstructed terrace may be unstable against forming steps.", "Of the (223) face: The single points leave forces of up to 0.39 eV/Å in r²SCAN+rVV10 and 0.38 eV/Å in RPBE, so relaxing further in those methods would change the energy more than usual. The energy is negative in r²SCAN+rVV10, PBEsol, RPBE and LDA, by which the unreconstructed terrace may be unstable against forming steps.", "Of the (331) face: The energy is negative in r²SCAN+rVV10, PBEsol, RPBE and LDA, by which the unreconstructed terrace may be unstable against forming steps.", "Of the (221) face: The energy is negative in r²SCAN+rVV10, PBEsol, RPBE and LDA, by which the unreconstructed terrace may be unstable against forming steps.", "Of the (553) face: The single points leave forces of up to 0.36 eV/Å in r²SCAN+rVV10 and 0.36 eV/Å in RPBE, so relaxing further in those methods would change the energy more than usual. The energy is negative in r²SCAN+rVV10, PBEsol, RPBE and LDA, by which the unreconstructed terrace may be unstable against forming steps.", "Of the (332) face: The single points leave forces of up to 0.37 eV/Å in r²SCAN+rVV10 and 0.38 eV/Å in RPBE, so relaxing further in those methods would change the energy more than usual. The energy is negative in r²SCAN+rVV10, PBEsol, RPBE and LDA, by which the unreconstructed terrace may be unstable against forming steps.", "Of the (153) face: The energy is negative in r²SCAN+rVV10, PBEsol, RPBE and LDA, by which the unreconstructed terrace may be unstable against forming steps.", "Of the (375) face: The energy is negative in r²SCAN+rVV10, PBEsol, RPBE and LDA, by which the unreconstructed terrace may be unstable against forming steps.", "Of the (243) face: The single points leave forces of up to 0.36 eV/Å in RPBE, so relaxing further in that method would change the energy more than usual. The energy is negative in r²SCAN+rVV10, PBEsol, RPBE and LDA, by which the unreconstructed terrace may be unstable against forming steps.", "Of the (7 11 9) face: The single points leave forces of up to 0.38 eV/Å in r²SCAN+rVV10 and 0.38 eV/Å in RPBE, so relaxing further in those methods would change the energy more than usual. The energy is negative in r²SCAN+rVV10, PBEsol, RPBE and LDA, by which the unreconstructed terrace may be unstable against forming steps.", "The steps around some island would cost no energy in r²SCAN+rVV10, PBEsol, RPBE and LDA, so no shape is given there."]}, "run_times": ["r²SCAN+rVV10 fit of a bulk lattice, in VASP, 2 runs (2 atoms): 189 to 1,588 s each on 16 vCPUs (AMD EPYC).", "PBEsol fit of a bulk lattice, in VASP, 2 runs (2 atoms): 48 to 453 s each on 16 vCPUs (AMD EPYC).", "RPBE fit of a bulk lattice, in VASP, 2 runs (2 atoms): 60 to 341 s each on 16 vCPUs (AMD EPYC).", "LDA fit of a bulk lattice, in VASP, 2 runs (2 atoms): 68 to 409 s each on 16 vCPUs (AMD EPYC).", "PBEsol relaxation of a slab, in VASP, 17 runs (7 to 28 atoms): 176 to 2,213 s each on 16 vCPUs (AMD EPYC, Intel Xeon).", "r²SCAN+rVV10 single point of a slab, in VASP, 21 runs (7 to 28 atoms): 226 to 2,662 s each on 16 vCPUs (AMD EPYC).", "r²SCAN+rVV10 fit of a bond length, in VASP (2 atoms): 509 s on 16 vCPUs (AMD EPYC).", "PBEsol single point of a slab, in VASP, 20 runs (7 to 28 atoms): 128 to 1,113 s each on 16 vCPUs (AMD EPYC, Intel Xeon).", "PBEsol fit of a bond length, in VASP (2 atoms): 61 s on 16 vCPUs (AMD EPYC).", "RPBE single point of a slab, in VASP, 15 runs (7 to 25 atoms): 121 to 1,559 s each on 16 vCPUs (AMD EPYC, Intel Xeon).", "RPBE fit of a bond length, in VASP (2 atoms): 78 s on 16 vCPUs (AMD EPYC).", "LDA single point of a slab, in VASP, 12 runs (7 to 25 atoms): 123 to 1,494 s each on 16 vCPUs (AMD EPYC, Intel Xeon).", "LDA fit of a bond length, in VASP (2 atoms): 56 s on 16 vCPUs (AMD EPYC).", "PBEsol relaxation of a slab, in VASP, 40 runs (33 to 133 atoms): 255 to 7,254 s each on 32 vCPUs (AMD EPYC, Intel Xeon).", "r²SCAN+rVV10 single point of a slab, in VASP, 43 runs (33 to 133 atoms): 263 to 64,297 s each on 32 vCPUs (AMD EPYC, Intel Xeon).", "PBEsol single point of a slab, in VASP, 62 runs (33 to 133 atoms): 470 to 16,766 s each on 32 vCPUs (AMD EPYC, Intel Xeon).", "RPBE single point of a slab, in VASP, 22 runs (35 to 133 atoms): 1,036 to 19,303 s each on 32 vCPUs (AMD EPYC, Intel Xeon).", "LDA single point of a slab, in VASP, 22 runs (35 to 133 atoms): 604 to 17,206 s each on 32 vCPUs (AMD EPYC, Intel Xeon).", "PBEsol relaxation of a slab, in VASP, which ended unfinished, 10 runs (47 to 133 atoms): 3,505 to 7,692 s each on 32 vCPUs (AMD EPYC, Intel Xeon)."]}